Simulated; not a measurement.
{"molecule": "SbO(OH)2", "what": "The cross section and rate for the ionisation of dihydroxooxoantimony by electrons, with its polarisability, in the gas", "formula": "H2O3Sb", "ligands": {"OH": "hydroxo"}, "about": "Each species is calculated as one molecule in vacuum, in its lowest form found. Molecules are chosen to fill series, and some have never been made.", "series": ["The ions of MO(OH)2, in the gas", "The ions of Sb(O)X2, in the gas", "The ions of SbO(OH)ₙ, in the gas"], "method": {"structure": "The lowest form found of the neutral, a doublet, from starts that the learned potential OrbMol-v2 proposed. It was relaxed in ωB97X-D3(BJ), in PySCF.", "cross_section": "The binary-encounter-Bethe (BEB) model of Kim and Rudd (Phys. Rev. A 50, 3954), a formula with no fitted constant, on the binding and kinetic energies of Hartree–Fock orbitals from PySCF 2.15.1. Those are in def2-TZVP. The level with the largest share (72%) of the orbital that ωB97X-D3(BJ)'s ion lacks is moved to ωB97M-V's vertical ionisation energy, as is any that lies above that, and the others keep Hartree–Fock's energies, which are often too deep. The rates depend strongly on those levels, so they're rougher than the peak. It's the total over all the ions that a collision gives, but leaves out excitation followed by autoionisation. Orbitals of like energies are listed together. Atoms beyond Ne have that basis uncontracted, and SBKJC core potentials, after Huo and Kim (Chem. Phys. Lett. 319, 576). Ionisation from those cores is left out.", "on_G₀W₀'s_levels": "The same sum, on ωB97X-D3(BJ)'s orbitals in that basis, with their binding energies from PySCF's G₀W₀ (density-fitted, by analytic continuation), and with no level moved. Each estimates a band of the photoelectron spectrum, without spin–orbit coupling, though beyond about 20 eV a real band often breaks up into satellites. Levels that DFT puts deeper than 40 eV only keep DFT's energies, and are marked so. A level's make-up is Löwdin's, in the free atoms' orbitals. Each spin has levels of its own, which only roughly stand for the ion's multiplets.", "dipole_and_polarisability": "ωB97M-V without its VV10 term, in PySCF, with all electrons in x2c-TZVPPall and diffuse functions. The polarisability is the electronic part alone, from the dipole in small static fields."}, "checks_against_measurements": ["On 13 measured peak cross sections of main-group molecules (etchants, CO2 and halides of Si, Ga, Ge and Sn), BEB on Hartree–Fock's levels is off by a mean of 1.54 Å² (20.6%), and it misses the limits that were set beforehand (20% in values, 50% in their differences, and 85% of those with the right sign). Its mean signed error is -9.8%, and its largest is 3.71 Å². Its differences between related molecules are 38% off, and 10 of the 11 that are clearly not zero have the right sign. On those 13, BEB on G₀W₀'s levels is off by 22.7%, and misses the limits too. On 7 more (alcohols, oxides of nitrogen and C2H2), which are too few to judge, the two are off by 12.5% and 20.6%, or 16.1% and 19.5% with a rough value for SiMe4.", "The rates, and the cross sections away from the peak, aren't checked.", "On 240 measured photoelectron bands up to 20 eV, of 50 small closed-shell molecules with no metal (matched in order), G₀W₀ is off by a mean of 0.24 eV (1.6%) and at most 1.0 eV, which passes the limit of 3% that was set beforehand. On 58 measured first bands of closed shells, many with heavy atoms, G₀W₀ is off by a mean of 0.15 eV (1.3%) and at most 0.5 eV, which passes the limit of 3% that was set beforehand. Radicals' aren't checked.", "On 16 measured polarisabilities (of hydrides, halides, three metallocenes and OsO4), ωB97M-V is off by a mean of 0.31 Å³ (3.6%), which passes the limit of 6% that was set beforehand, as do its trends. It had no case like this one, so this counts as unchecked."], "vertical_ionisation_energy_eV": {"ωB97M-V": 10.55, "PBE0-D3(BJ)": 10.38, "r²SCAN-D4": 10.23, "B2GP-PLYP-D3(BJ)": 10.54, "CCSD(T)": 10.58}, "Hartree–Fock_orbitals_[binding_eV,kinetic_eV,electrons]": [[11.2, 31.5, 2], [13.3, 62.1, 1, "moved to the ionisation energy"], [13.9, 59.2, 4], [14.6, 57.0, 2], [15.0, 58.3, 1], [15.2, 51.8, 1], [15.6, 55.7, 1], [17.1, 51.7, 1], [17.5, 53.1, 1], [17.8, 63.1, 1], [18.5, 49.4, 2], [20.8, 36.0, 2], [32.1, 73.5, 1], [36.1, 72.6, 4], [37.0, 72.1, 1], [560.0, 794.5, 6]], "BEB_cross_section_Å²": {"12 eV": 0.138, "15 eV": 0.667, "20 eV": 2.22, "30 eV": 4.85, "50 eV": 7.28, "70 eV": 8.07, "100 eV": 8.16, "200 eV": 6.87, "500 eV": 4.22, "1000 eV": 2.61}, "its_peak": {"eV": 88, "Å²": 8.21}, "BEB_rate_coefficient_for_Maxwellian_electrons_m³_per_s": {"kT = 2 eV": {"value": 1e-16, "with_the_methods'_highest_and_lowest_ionisation_energies": [1e-16, 1.1e-16]}, "kT = 3 eV": {"value": 1e-15, "with_the_methods'_highest_and_lowest_ionisation_energies": [1e-15, 1.1e-15]}, "kT = 5 eV": {"value": 7.9e-15, "with_the_methods'_highest_and_lowest_ionisation_energies": [7.9e-15, 8.1e-15]}, "kT = 10 eV": {"value": 4.7e-14, "with_the_methods'_highest_and_lowest_ionisation_energies": [4.7e-14, 4.8e-14]}}, "on_G₀W₀'s_levels": {"G₀W₀_levels_[binding_eV,kinetic_eV,electrons,make-up]": [[10.9, 43.2, 2, "54% O 2p, 23% Sb 5p"], [11.6, 63.5, 1, "99% O 2p"], [12.2, 61.3, 3, "96% O 2p"], [12.6, 55.2, 2, "84% O 2p"], [13.2, 58.0, 2, "90% O 2p"], [13.6, 52.0, 2, "84% O 2p"], [14.7, 59.2, 1, "91% O 2p"], [15.6, 52.5, 2, "69% O 2p"], [17.2, 50.3, 2, "72% O 2p"], [19.2, 35.0, 2, "50% O 2p, 36% Sb 5s"], [28.2, 75.3, 1, "85% O 2s"], [30.5, 76.9, 2, "82% O 2s"], [31.1, 70.4, 2, "73% O 2s"], [31.5, 66.9, 1, "70% O 2s"], [523.5, 793.9, 6, "100% O 1s", "DFT's"]], "BEB_cross_section_Å²": {"12 eV": 0.116, "15 eV": 1.0, "20 eV": 2.94, "30 eV": 5.85, "50 eV": 8.53, "70 eV": 9.32, "100 eV": 9.35, "200 eV": 7.78, "500 eV": 4.75, "1000 eV": 2.92}, "its_peak": {"eV": 84, "Å²": 9.43}, "BEB_rate_coefficient_for_Maxwellian_electrons_m³_per_s": {"kT = 2 eV": 1.4e-16, "kT = 3 eV": 1.4e-15, "kT = 5 eV": 1e-14, "kT = 10 eV": 5.8e-14}, "agreement": "Its first level, at 10.81 eV, is 3% above ωB97M-V's vertical ionisation energy. Its peak is 15% above that on Hartree–Fock's levels, and its rate at kT = 3 eV is 32% above theirs."}, "in_ωB97M-V": {"dipole_moment_D": 1.4, "mean_polarisability_Å³": 7.78}, "atoms_in_ωB97X-D3(BJ)_Å": "Sb 0.000 0.000 0.000; O 1.269 1.145 -0.969; O 0.102 0.743 1.782; H -0.292 1.621 1.834; O -1.556 1.066 -0.496; H -1.405 1.582 -1.295", "run_times": ["ωB97X-D3(BJ) relaxations of a neutral species, with its vibrations, and its single points in four functionals and with spin–orbit coupling, and its ions at that structure, its Hartree–Fock orbitals and its dipole in small fields, in PySCF (6 atoms): 739 s on 4 vCPUs (AMD EPYC).", "ωB97X-D3(BJ) single points of a neutral and its cation, with the neutral's Hartree–Fock orbitals and G0W0 levels, in PySCF (6 atoms): 49 s on 4 vCPUs (AMD EPYC)."]}